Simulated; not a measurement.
{"capacitor": "A film of wurtzite AlN (0001), 8 cation planes thick, at the polar bulk's lattice, between Ir(001) electrodes", "model": "It's a periodic stack at 0 K, which starts as one domain with abrupt, coherent interfaces, though the search may move their outermost anions. One slab of the electrode joins the film's top to the next image's bottom, which shorts the capacitor. The cell's area is 58.3 Å², each plane has 7 of the film's cations, and the electrodes are strained onto it. Unless a change is named, the film starts stoichiometric, in whole bilayers. Polarisation is counted from the flat, layered form's, so it points to the metal-polar face.", "method": "Plane-wave PAW DFT in VASP 6.6.1 at 520 eV, with 3 irreducible k-points, Gaussian smearing of 0.15 eV and no spin. For each face the learned potential PET-MAD proposed structures, from a basin-hopping search of the registry and the outermost atoms' places, at one orientation of the electrode. Where it found several low ones, they were ranked by three DFT steps each, in a film of 6 cation planes whose middle was held as in the bulk. The whole stack's atoms and its third cell vector were then relaxed in r²SCAN+rVV10, with PET-MAD proposing the steps. Every other method is a single point on that structure. A barrier is the distance from the Fermi level to the film's band edge, extrapolated to its outermost cations along the straight line of the electrostatic potential at its middle's atoms, whose slope is the field. In a polar (001) fluorite that line is fitted with a tail from each face, which falls to 31% a plane, so its field is the one that the middle would have without the faces' distortions. r²SCAN+rVV10's edges are those of a crystal that repeats the film's middle, on a Γ-centred mesh and without spin–orbit coupling. Each other method's edges are those, moved by its difference from r²SCAN+rVV10 in the bulk. r²SCAN+rVV10, PBEsol, LDA and RPBE, whose gaps are too small, are each self-consistent in the whole stack, as is TASK, whose gap is wider. The values with HSE06's edges keep r²SCAN+rVV10's potential and Fermi level in the stack. The polarisation is the Berry phase of the crystal that repeats the middle, and the displacement field adds the electrons' response to the film's field, by PBEsol's optical permittivity. A layer's offset is null where it lacks a fifth or more of the bulk's anions. A contact is a pair within 1.2 times the sum of its covalent radii, and isn't a bond where anions lie between two metals.", "known_errors": "These ideal interfaces miss our marks against measured ones, which are rough, oxidised and full of defects. Our 52 barriers with HSE06's edges are a mean of 0.6 eV (28%) off, counting three that we couldn't calculate as wholly wrong, and their changes between electrodes 0.47 eV (94%), with 71% of signs right. In GaN the Fermi level always came out too near the valence band, by up to 1.2 eV. In our own tests, HSE06 in the whole stack differed from its edges alone by a mean of 0.15 eV, and by up to 0.7 (25%). An electrode twice as thick moved two stacks' barriers by up to 0.07 eV (3%), and Quantum ESPRESSO matched VASP's PBEsol barriers to a mean of 0.01 eV (under 1%). The barriers' changes on switching also miss our mark. Eight are a mean of 0.7 eV (130%) from measured ones, which is worse than guessing no change. SrRuO₃'s screening length on BaTiO₃ is 2.1 and 3.4 times two measured ones. An electrode twice as thick moved two stacks' changes by 0.05 eV (14 and 10%). Faces of nearly the same energy can have very different barriers, and the search can miss a lower one. Between HfO₂, Hf₀.₅Zr₀.₅O₂ and ZrO₂ on one electrode, beyond the usual shift between those films, 30% of the barriers differed by over 0.25 eV (14% of their mean), and the worst by 2.5 eV, which can reverse the change on switching. So such a difference may come from the face that was found, and not from the film or electrode.", "numerical_checks": "The relaxation took 6 DFT points, and left a largest force of 0.008 eV/Å. A single point with spin ended with no moment over 0.05 µB. A finer k-mesh moves PBEsol's barriers by up to 0.011 eV (0.3% of its gap), and the voltage across the film from 0.505 to 0.497 V (by 2%).", "the_film's_bulk": {"lattice": "stress-free", "atoms_in_its_cell": 4, "that_cell's_r²SCAN+rVV10_edges_A": [3.101, 3.101, 4.968], "angles_deg": [90.0, 90.0, 120.0], "gaps_eV": {"r²SCAN+rVV10": 4.93, "PBEsol": 4.22, "LDA": 4.32, "RPBE": 4.34, "TASK": 6.01, "HSE06": 5.67}, "the_polar_phase's_r²SCAN+rVV10_polarisation_across_the_film_uC_per_cm2": 135.2, "its_PBEsol_optical_permittivity": 4.7}, "the_electrodes": {"crystal": "fcc Ir", "face": "Ir(001)", "r²SCAN+rVV10_bulk_a_b_c_A": [3.847, 3.847, 3.847], "principal_strains_to_fit_the_film_percent": [-0.3, -1.3], "atomic_planes": 5, "atoms_in_its_first_plane": {"Ir": 8}}, "on_switching": {"about": "The downward state is the upward one inverted. Each polarity has its own lowest interfaces, so these include any change in their bonding or registry, which a real electrode may not follow. The effective screening length is ε₀ times the barrier's change over the displacement field's, and is negative where that bonding outweighs the imperfect screening.", "either_electrode": {"electron_barrier_with_the_polarisation_pointing_away_less_towards_it_eV": {"r²SCAN+rVV10": -0.55, "PBEsol": -0.51, "LDA": -0.47, "RPBE": -0.51, "TASK": -0.59, "the_methods_agree_in_sign": "yes", "PBEsol_on_a_finer_k-mesh": -0.5}, "r²SCAN+rVV10_effective_screening_length_A": -0.018}}, "polarised_upwards": {"outcome": "It stays polar, with 101% of the bulk's polarisation across its middle.", "between_the_outermost_cation_planes_A": 17.44, "barriers_at_the_bottom_and_top_eV": {"HSE06's edges on r²SCAN+rVV10's line-up": {"for_electrons": [3.21, 3.76], "for_holes": [2.48, 1.93]}, "r²SCAN+rVV10": {"for_electrons": [3.12, 3.67], "for_holes": [1.83, 1.28]}, "PBEsol": {"for_electrons": [2.62, 3.12], "for_holes": [1.62, 1.12]}, "LDA": {"for_electrons": [2.73, 3.2], "for_holes": [1.61, 1.14]}, "RPBE": {"for_electrons": [2.69, 3.2], "for_holes": [1.67, 1.15]}, "TASK": {"for_electrons": [3.98, 4.56], "for_holes": [2.05, 1.46]}, "PBEsol_on_a_finer_k-mesh": {"for_electrons": [2.61, 3.11], "for_holes": [1.63, 1.13]}}, "upward_field_in_the_film_MV_per_cm": {"r²SCAN+rVV10": 3.2, "PBEsol": 2.9, "LDA": 2.7, "RPBE": 2.9, "TASK": 3.4}, "r²SCAN+rVV10_in_the_middle": {"upward_polarisation_of_its_structure_at_no_field_uC_per_cm2": 136.5, "upward_displacement_field_uC_per_cm2": 137.8, "strain_across_the_film_percent": 0.0}, "r²SCAN+rVV10_cation_planes_from_the_bottom": {"height_A": [0.0, 2.5, 4.98, 7.47, 9.95, 12.44, 14.92, 17.44], "cations'_offset_above_their_layer's_anions_A": [0.54, 0.6, 0.6, 0.59, 0.59, 0.59, 0.6, 0.63], "that_offset_in_the_bulk_A": [0.59, 0.59, 0.59, 0.59, 0.59, 0.59, 0.59, 0.59], "states_at_the_Fermi_level_per_eV_and_cation": [0.013, 0.00098, 0.0001, 2.8e-05, 0.0001, 0.00057, 0.0045, 0.012], "cations'_mean_Bader_charge_e": [2.39, 2.39, 2.39, 2.4, 2.4, 2.4, 2.39, 2.32]}, "r²SCAN+rVV10_interfaces": {"bottom": {"outermost_cations_to_the_electrode's_first_plane_A": 2.58, "that_plane's_buckling_A": 0.08, "outermost_non-metals'_heights_beyond_those_cations_A": {"N": [0.5, 0.5, 0.5, 0.5, 0.54, 0.56, 0.67]}, "contacts_from_the_film_to_the_electrode": [{"pair": "N–Ir", "per_nm2": 13.7, "shortest_and_mean_A": [2.07, 2.19]}, {"pair": "Al–Ir", "per_nm2": 18.9, "shortest_and_mean_A": [2.76, 2.96]}], "Bader_charge_of_the_electrode's_nearer_half_e_per_nm2": 1.96, "outermost_non-metals'_mean_Bader_charges_e": {"N": -2.0}, "search": "Of 192 structures relaxed on PET-MAD, no other was distinct and low enough to try in DFT."}, "top": {"outermost_cations_to_the_electrode's_first_plane_A": 2.47, "that_plane's_buckling_A": 0.06, "outermost_non-metals'_heights_beyond_those_cations_A": {"N": [-0.64, -0.64, -0.64, -0.63, -0.62, -0.61, -0.61]}, "contacts_from_the_film_to_the_electrode": [{"pair": "Al–Ir", "per_nm2": 17.2, "shortest_and_mean_A": [2.54, 2.7]}], "Bader_charge_of_the_electrode's_nearer_half_e_per_nm2": -6.35, "outermost_non-metals'_mean_Bader_charges_e": {"N": -2.37}, "search": "PET-MAD relaxed 192 structures, and DFT tried 3. In J/m² over the chosen one they had 0.00, 0.03, 0.16 in r²SCAN+rVV10, roughly, and 0.00, 0.01, 0.05 on PET-MAD."}}, "r²SCAN+rVV10_structure": {"formula": "N56Al56Ir40", "cell_A": [[0.0, 5.371, 0.0], [-10.852, 2.685, 0.0], [-4.598, 0.204, 30.14]], "only_these_atoms_are_printed": "those from 0.7 Å inside the outermost cations' planes to 3.7 Å outside", "atoms_x_y_z_A": "Ir -1.11 3.67 -2.63; Ir -9.30 6.35 -2.63; Ir -6.65 6.35 -2.58; Ir -3.77 3.67 -2.57; Ir -1.18 0.98 -2.57; Ir -9.25 3.66 -2.57; Ir -3.94 0.98 -2.56; Ir -6.48 3.67 -2.56; N -10.68 6.32 -0.67; N -7.52 6.31 -0.56; N -2.98 3.63 -0.54; N -9.14 3.61 -0.50; N -6.07 3.62 -0.50; N -1.35 0.92 -0.50; N -4.42 6.31 -0.50; Al -9.11 5.40 -0.04; Al -1.39 2.72 -0.04; Al -10.67 2.71 0.00; Al -5.99 5.41 0.01; Al -7.59 2.71 0.02; Al -4.50 2.72 0.02; Al -2.90 5.40 0.02; N -4.47 2.72 16.80; N -1.37 2.72 16.80; N -7.56 2.72 16.81; N -9.13 5.41 16.81; N -10.66 2.72 16.82; N -6.02 5.41 16.83; N -2.92 5.41 16.84; Al -2.92 3.61 17.42; Al -10.68 6.30 17.43; Al -6.02 3.61 17.43; Al -9.11 3.62 17.44; Al -7.58 6.31 17.45; Al -1.36 0.95 17.46; Al -4.47 6.32 17.47; Ir -3.03 1.19 19.89; Ir -5.73 6.57 19.89; Ir -0.33 1.19 19.89; Ir -8.44 6.56 19.90; Ir -8.46 3.87 19.92; Ir -0.30 3.87 19.93; Ir -3.02 3.87 19.94; Ir -5.74 3.87 19.94"}}, "run_times": ["r²SCAN+rVV10 relaxation of the film's bulk crystal in VASP (4 atoms): 126 s on 32 vCPUs (AMD EPYC).", "r²SCAN+rVV10, PBEsol, LDA, RPBE, TASK band edges of the film's bulk crystal in VASP (4 atoms): 22 s on 32 vCPUs (AMD EPYC).", "HSE06 band edges of the film's bulk crystal in VASP (4 atoms): 49 s on 32 vCPUs (AMD EPYC).", "r²SCAN+rVV10 Berry phases and PBEsol optical permittivity of the film's bulk crystal in VASP (4 atoms): 206 s on 32 vCPUs (Intel Xeon).", "r²SCAN+rVV10 relaxation of an electrode's bulk crystal in VASP (4 atoms): 359 s on 16 vCPUs (AMD EPYC).", "search for an interface's structure with the learned potential PET-MAD, 2 runs (96 atoms): 386 to 623 s each on 32 vCPUs (AMD EPYC, Intel Xeon).", "first relaxation of a capacitor with the learned potential PET-MAD, 4 runs (124 to 152 atoms): 15 to 23 s each on 8 vCPUs (AMD EPYC, Intel Xeon).", "r²SCAN+rVV10 relaxation of a capacitor in VASP, with steps from PET-MAD, 4 runs (124 to 152 atoms): 1,581 to 1,975 s each on 32 vCPUs (AMD EPYC, Intel Xeon).", "r²SCAN+rVV10 single point of a capacitor in VASP, with Bader charges by critic2 (152 atoms): 603 s on 32 vCPUs (Intel Xeon).", "PBEsol, LDA, RPBE single points of a capacitor in VASP (152 atoms): 577 s on 32 vCPUs (AMD EPYC).", "PBEsol single point of a capacitor in VASP (152 atoms): 503 s on 32 vCPUs (Intel Xeon).", "r²SCAN+rVV10 single point of a capacitor with spin in VASP (152 atoms): 1,052 s on 32 vCPUs (AMD EPYC).", "TASK single point of a capacitor in VASP (152 atoms): 590 s on 32 vCPUs (AMD EPYC).", "r²SCAN+rVV10 band edges and Berry phase of a crystal that repeats the film's middle in VASP (4 atoms): 39 s on 32 vCPUs (Intel Xeon)."]}